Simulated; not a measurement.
{"film": "amorphous In–Ga–Zn oxide (In:Ga:Zn = 4:1:1)", "defect": "one Cl in place of an O", "series": "Cl atoms in place of O in amorphous In–Ga–Zn oxide (In:Ga:Zn = 4:1:1), from site to site", "method": "Plane-wave PAW DFT in our DFT code, at the one k-point (¼, ¼, ¼) and at the film's own fixed lattice. r²SCAN found the structures, with the middle of a smooth cutoff at 330 eV in the searches and then at 540 eV. HSE06, DD-PBE0 and HISS are single points at those structures, at 510 eV. DD-PBE0 has 1/ε∞ = 0.257 of exact exchange, by the film's calculated ε∞, and HISS is a double range-separated hybrid. An even number of electrons was relaxed without spin, and then tested for a lower magnetic state in r²SCAN, but not in the hybrids. \"HSE06, relaxed\" is no single point, but has each structure converged again in HSE06. At each charge DFT relaxed starting structures about the site. Where a first round of those gave a form of the wanted sort, with an even number of electrons, a learned potential proposed more. The lowest form of that sort was taken, which needn't be the lowest in the cell. Where hops were searched, it then settled, step by step, into any lower minimum that it reaches with its charge kept, either over less than 0.2 eV or, if that minimum is no hop away, by a way no higher than its lowest hop. The film wasn't annealed about it. At +1 it's the ion Cl⁻ at the chosen O's site, or within 2.5 Å of it. At −1, r²SCAN searched for a form that traps two further electrons on metals, of which one lies within 4.2 Å of that site or of the ion. Where there is none, or the level (+1/−1) lies over the conduction edge, it's a shallow donor as far as this search shows, and any such trap is at most metastable. Its starts had the ion at or beside its site, so that form and level are for an ion that has had no time to diffuse away. Parting into a neutral vacancy and a distant ion is often lower, and is estimated apart, where both were calculated. That adds the vacancy's formation energy to that of the added ion that is its cell's lowest in r²SCAN, with no interaction or barrier. Charge 0 wasn't searched, since all three traps of one electron that we tested gave it to the band in a larger cell. A formation energy has the Fermi level at the same method's conduction edge, counts Cl from ½Cl₂ and O from ½O₂ at rest, and has Kumagai and Oba's correction for a charge's images. A level (q/q′) is the Fermi level at which those charges' lowest forms tie. Unless they say otherwise, levels are counted from the same method's conduction edge in the perfect cell, with its atoms at rest, so a positive one is in the band. The valence edge is that cell's highest filled level, and a level under it means that the holes would rather be in the band. Two charges' forms may lie at different places, and what is calculated from both then includes the energy of that move. The edges are from a 2×2×2 mesh through Γ. Electrons that spread over more than a quarter of the atoms are the band's, and give no value. Atoms' charges and spins, lengths and harmonic wavenumbers are r²SCAN's, the last with all but the defect's own atoms held. A free energy adds the ideal gases, those atoms' modes and an O₂'s spin states, less the chosen O's three modes for each O of the film that those atoms include or replace, and no other change in the film's vibrations or edges. To see whether the glass itself had relaxed, each of r²SCAN's forms was undone and relaxed, which can miss a gain. A form one hop away wasn't, and may include one. It's the end of a hop that was recorded, and others may end lower. In, Ga and Zn count as bonded to O, F or N within 2.65, 2.35 and 2.5 Å, and to Cl within 0.35 more. Two anions are bonded within 2.1 Å, or 2.3 with Cl. A metal's count of O leaves out an added O₂. Its bond to O is broken or made if it passes that length by 0.15 Å on both sides. Coordinates are in Å from the middle of the defect's anions, or from the O that has most of a lone hole, as are a form's distances to the chosen site and to other forms. The film's change leaves out any atom that is added or taken out, with its bonds.", "film's_making": "The film is modelled by 7 cubic, periodic and stoichiometric cells of 174 atoms, with no surface and no hydrogen of their own. A learned potential cooled each from a melt, at 10 K/ps from 1,900 to 700 K, at no pressure. 1 more of this film's cells was dropped for beginning to crystallise. r²SCAN relaxed the cells to zero pressure, though a cube keeps a shear stress of about 1 GPa, and aged them: it put a vacancy (neutral, and +2) or a proton at each O, or a hydride beside each metal atom, relaxed, undid that and relaxed again, and kept any form that was over 0.04 eV lower with no O–O or metal–metal bond. A wider search can still find lower ones. A sputtered or ALD film isn't made so, and its structure may differ.", "known_errors": "At 30 sites of ten such defects in three compositions, r²SCAN's search was repeated with up to twice the starts and other random shakes. Of their 55 forms, 51 kept their energy within 0.05 eV. The other four differed by 0.3 to 0.5 eV (20 to 35% of r²SCAN's mean gap), two each way, so a search can miss a lower form. The two that fell were among the five traps beside F or Cl, so the level (+1/−1) may well be too high, there by 0.15 eV. In cells four times as large, relaxed again in r²SCAN at the lower cutoff and with no new search, 55 formation energies moved by 0.13 eV, and 39 levels by 0.12 (root mean squares; both about 9% of that gap). Those of charged added O, of two holes and of two trapped electrons moved by up to 0.5. At the same structures, 16 r²SCAN levels differed in VASP by 0.04 eV, and 47 formation energies by 0.08 (root mean squares; 3 and 6% of that gap). At 15 sites this defect's formation energy at +1 was higher there, by 0.13 eV (9%) on average, for a reason that we haven't traced. From each method's conduction edge, 27 two-electron levels of added O, and of N, F or Cl in an O's place, lay on average 0.60 eV higher in r²SCAN than in the RPA with G₀W₀'s edge, and 0.42 higher in HSE06 (20 and 14% of G₀W₀'s gap). DD-PBE0's and HISS's differed from the RPA's by 2 and 4% of it (root mean squares).", "lab_check": "No energy or level of this defect in an amorphous film was compared with a measurement, so those and their trends with composition are unchecked. In crystals, the enthalpies of making ZnCl₂, GaCl₃ and InCl₃ from their metals' oxides and Cl₂, with O₂ given off, were compared with measured ones, at 298 K and with r²SCAN's harmonic modes. HSE06's were 0.06 eV off for each Cl (a root mean square; 25% of these small enthalpies), within our bar of 0.2 eV, r²SCAN's 28%, DD-PBE0's 24% and HISS's 9%. HSE06's changes between metals were off by 12% of the measured changes, within our bar of 50%. None has dispersion, which would lower these open crystals, so errors may cancel there. HSE06's gap of amorphous InGaZnO₄ is 21% under measured ones, and DD-PBE0's and HISS's are 8 to 9% over.", "cell": {"atoms": "In48 Ga12 Zn12 O102", "side_Å": 13.05, "film's_density_g/cm³": 6.37}, "site": "cell 4, site 133 (In3Zn), an O that was chosen at random, apart from its cell's others", "that_O_in_the_perfect_film": {"its_metals_(and_how_many_O_each_has)": "Zn at 1.96 Å (5 O), In at 2.09 Å (5 O), In at 2.14 Å (6 O), In at 2.20 Å (6 O)", "Bader_charge_e": -1.27, "electron's_potential_energy_over_the_mean_at_O_eV": -0.12, "atoms_within_3.5_Å_of_it_xyz": "O 0.00 0.00 0.00; Zn -0.50 0.67 -1.77; In 1.29 1.41 0.86; In -1.53 0.13 1.49; In 0.56 -1.75 -1.21; O 1.60 -0.13 -2.18; O -1.37 -1.05 -2.14; O 0.67 2.62 -0.76; O 0.07 1.40 2.61; O 1.83 -2.28 0.49; O -0.43 -1.40 2.65; O -2.04 2.08 1.03; O -2.99 -0.85 0.32; O -0.89 -3.09 -0.13; O 2.50 0.13 2.18"}, "cell's_gap_eV": {"r²SCAN": 1.27, "HSE06": 2.29, "DD-PBE0": 3.04, "HISS": 3.21, "HSE06, relaxed": 2.35}, "calculated_static_permittivity_in_the_correction": 14.0, "charges": [{"charge": "+1", "starting_structures": "23", "it_is": "a chloride ion", "its_anions": [{"atom": "Cl", "its_metals_(and_how_many_O_each_has)": "In at 2.49 Å (5 O), In at 2.53 Å (5 O), In at 2.57 Å (5 O)", "Bader_charge_e": -0.62}], "from_the_chosen_site_Å": 0.64, "film's_change": {"furthest_move": "Zn by 3.19 Å", "move_over_0.5_Å": "2 Zn, 10 O and 2 In", "bonds_broken": "4 In–O, 4 Ga–O and 3 Zn–O", "bonds_made": "4 In–O and 5 Zn–O"}, "atoms_within_3.5_Å_xyz": "Cl 0.00 0.00 0.00; In 0.62 -2.27 -0.83; In -1.38 -0.05 2.12; In 1.72 1.36 1.33; O 0.84 2.60 -0.15; O 1.72 -1.08 -2.13; O -1.31 -1.92 -1.89; O -2.76 -1.17 0.94; O -2.00 1.84 1.65; O 0.32 1.23 2.98; O 1.94 -2.51 0.97; In 1.82 2.07 -1.89; O -0.07 1.98 -2.77; O -0.80 -3.37 0.45", "its_own_atoms'_wavenumbers_cm⁻¹": [311, 233, 161], "formation_energy_eV": {"r²SCAN": 1.54, "HSE06": 1.64, "DD-PBE0": 1.94, "HISS": 1.78, "HSE06, relaxed": 1.65}, "of_which_the_images'_correction_in_r²SCAN_eV": 0.03, "to_add_for_a_free_energy_eV": {"against": "1 bar of Cl₂ and 0.2 bar of O₂"}}, {"charge": "−1", "starting_structures": "41, of which 24 shared their charge with a band, or had no bond to hold it", "it_is": "a chloride ion, with two electrons trapped near it", "its_anions": [{"atom": "Cl", "its_metals_(and_how_many_O_each_has)": "In at 2.67 Å (2 O), In at 2.70 Å (5 O), In at 2.92 Å (5 O), In at 2.95 Å (5 O)", "Bader_charge_e": -0.68}], "trapped_electrons": {"of_the_highest_filled_level": "In with 2 O has 20% (and gains 0.83 e), In with 5 O has 12% (and gains 0.38 e)", "closest_of_those_metals": "In–In at 2.74 Å, against 3.84 in the perfect film"}, "from_the_chosen_site_Å": 1.91, "film's_change": {"furthest_move": "Zn by 3.04 Å", "move_over_0.5_Å": "1 Zn, 9 O and 2 In", "bonds_broken": "8 In–O, 4 Ga–O and 2 Zn–O", "bonds_made": "5 In–O and 4 Zn–O"}, "atoms_within_3.5_Å_xyz": "Cl 0.00 0.00 0.00; In 2.33 -1.15 0.63; In -1.67 -0.80 -1.96; O -1.80 -1.37 1.79; In -0.75 2.63 -1.00; In -0.38 -0.26 2.91; O 1.81 2.35 0.69; O -0.69 -2.64 -1.38; O -2.02 1.29 -1.95; O -0.99 1.63 2.50; O 1.08 2.09 -2.10; Zn 1.07 -2.18 -2.15; O 2.63 -1.46 -1.32; In -1.74 -2.86 0.39", "its_own_atoms'_wavenumbers_cm⁻¹": [208, 170, 160], "trapped_electrons'_Kohn–Sham_level_from_the_conduction_edge_eV": {"r²SCAN": -0.58, "HSE06": -1.2, "DD-PBE0": -1.92, "HISS": -1.82, "HSE06, relaxed": -1.26}, "formation_energy_eV": {"r²SCAN": 3.98, "HSE06": 3.68, "DD-PBE0": 3.33, "HISS": 3.16, "HSE06, relaxed": 3.6}, "of_which_the_images'_correction_in_r²SCAN_eV": 0.11, "to_add_for_a_free_energy_eV": {"against": "1 bar of Cl₂ and 0.2 bar of O₂"}}], "between_the_charges'_forms_in_r²SCAN_Å": {"+1 and −1": 1.3}, "levels_from_the_conduction_edge_eV": {"(+1/−1)": {"r²SCAN": 1.22, "HSE06": 1.02, "DD-PBE0": 0.69, "HISS": 0.69, "HSE06, relaxed": 0.97}}, "stablest_of_these_charges_at_the_conduction_edge,_before_any_hop": {"r²SCAN": "+1", "HSE06": "+1", "DD-PBE0": "+1", "HISS": "+1", "HSE06, relaxed": "+1"}, "those_methods_agree_on_it": true, "formation_energy_of_this_site's_bare_vacancy,_before_any_settling_elsewhere,_by_charge_eV": {"+2": {"r²SCAN": 2.83, "HSE06": 2.8, "DD-PBE0": 3.48, "HISS": 3.77, "HSE06, relaxed": 2.84}, "0": {"r²SCAN": 3.62, "HSE06": 3.45, "DD-PBE0": 3.52, "HISS": 4.13, "HSE06, relaxed": 3.43}}, "energy_of_filling_it_from_½Cl₂,_with_electrons_at_the_conduction_edge_eV": {"from charge 0 to +1": {"r²SCAN": -2.08, "HSE06": -1.81, "DD-PBE0": -1.58, "HISS": -2.35, "HSE06, relaxed": -1.78}, "from charge +2 to +1": {"r²SCAN": -1.3, "HSE06": -1.16, "DD-PBE0": -1.54, "HISS": -1.99, "HSE06, relaxed": -1.19}}, "if_it_parts_into_that_vacancy_and_a_distant_ion": {"added_ions_compared_in_this_cell": 1, "formation_energy_of_the_lowest_at_−1_eV": {"r²SCAN": -0.52, "HSE06": -0.46, "DD-PBE0": -0.83, "HISS": -1.19, "HSE06, relaxed": -0.52}, "its_sum_with_the_neutral_vacancy's_eV": {"r²SCAN": 3.1, "HSE06": 2.99, "DD-PBE0": 2.69, "HISS": 2.93, "HSE06, relaxed": 2.9}, "that_sum_over_the_searched_form_at_−1_eV": {"r²SCAN": -0.88, "HSE06": -0.69, "DD-PBE0": -0.64, "HISS": -0.23, "HSE06, relaxed": -0.7}, "level_(+1/−1)_with_that_sum,_from_the_conduction_edge_eV": {"r²SCAN": 0.78, "HSE06": 0.67, "DD-PBE0": 0.38, "HISS": 0.58, "HSE06, relaxed": 0.63}, "note": "The bare vacancy is shallow in r²SCAN, so the band may take its electrons."}, "notes": ["At charge −1 the ion lies 1.9 Å from its site, so that form may be better seen as an added ion near a neutral vacancy.", "At charge +1, the film doesn't go back once the defect is undone, but in r²SCAN stays 0.35 eV over where it began.", "At charge −1, the film doesn't go back once the defect is undone, but in r²SCAN stays 0.38 eV over where it began.", "In r²SCAN, HSE06, DD-PBE0, HISS and relaxed HSE06 it's a shallow donor here, unless the ion can leave its site behind, and this form at −1 is at most metastable."], "note_on_the_runs": "A run of rough relaxations has up to four, with the time of all and the steps of the longest.", "run_times": ["rough r²SCAN relaxations of a search, in our DFT code, 33 runs (174 atoms): 126 to 3,361 s each on 4 vCPUs (AMD EPYC, Intel Xeon).", "relaxations with a learned potential, and not DFT (174 atoms): 7 s on one shared H100.", "r²SCAN relaxation and single point, in our DFT code, 4 runs (174 atoms): 211 to 250 s each on 8 vCPUs (AMD EPYC, Intel Xeon).", "single points in HSE06, DD-PBE0, HISS, with the search for lower states, in our DFT code, 2 runs (174 atoms): 43 to 52 s each on one H100.", "HSE06 relaxation and single point, in our DFT code, 2 runs (174 atoms): 24 to 25 s each on one H100.", "r²SCAN force constants by finite differences, in our DFT code, 3 runs (174 atoms): 191 to 330 s each on 8 vCPUs (AMD EPYC).", "the molecule Cl₂ in each method, with its modes, in our DFT code (2 atoms): 248 s on 8 vCPUs (Intel Xeon).", "the molecule O₂ in each method, in our DFT code (2 atoms): 58 s on one H200.", "rough r²SCAN relaxations of a search, in our DFT code (174 atoms): 46 s on 8 vCPUs (AMD EPYC).", "r²SCAN relaxation and single point, in our DFT code (174 atoms): 15 s on one H200.", "single points in HSE06, DD-PBE0, HISS, with the search for lower states, in our DFT code (174 atoms): 40 s on one H200.", "HSE06 relaxation and single point, in our DFT code (174 atoms): 21 s on one H200.", "single points in r²SCAN, HSE06, DD-PBE0, HISS, with the search for lower states, in our DFT code (174 atoms): 136 s on one H200.", "single points in HSE06, with the search for lower states, in our DFT code (174 atoms): 38 s on one H200."]}